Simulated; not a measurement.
{"formula": "MnGeI4", "space_group": "C2/m", "property": "band gap", "method": {"name": "HSE06, without phonons or spin–orbit coupling, but for the values that name the coupling", "program": "dft", "known_error": "We have no test on such magnets, and in our tests on 44 magnetic insulators of 3d metals HSE06 missed the measured gap by 0.7 eV on average."}, "notes": ["Whether the gap is direct is judged in the zone of the magnetic cell, which is twice as large as the crystal's primitive cell and folds its bands.", "Excitations within a partly filled d shell can absorb light far below this gap.", "That is with the moments along c, and is only an estimate, since a magnet's band edges may be other states in the two methods.", "The remaining notes are on the crystal's structure and ground state.", "r²SCAN+U+rVV10 can choose the wrong magnetic order, or give one to a crystal that really has none."], "values": {"band_gap_eV": 2.94, "gap_type": "indirect, but nearly direct", "least_direct_gap_eV": 2.96, "band_gap_with_spin_orbit_eV": 2.84, "sizes_of_the_largest_moments_within_atomic_spheres_μB": {"Mn": 4.63}}, "structure": {"cell": {"a": 15.511, "b": 4.181, "c": 7.278, "beta": 117.81}, "sites": [["Mn", "2a", 0, 0, 0], ["Ge", "2d", 0, 0.5, 0.5], ["I", "4i", 0.1251, 0, 0.799], ["I", "4i", 0.3773, 0, 0.7173]], "relaxed_in": "r²SCAN+U+rVV10 (U = 1.7 eV on Mn)", "starting_structure": "a calculated one from the Alexandria database"}, "ground_state": {"method": "r²SCAN+U+rVV10", "program": "dft", "energy_above_hull_meV_per_atom": 1, "band_gap_eV": 2.49, "band_gap_with_spin_orbit_eV": 2.39, "magnetic_order": "antiferromagnetic"}, "notes_on_the_results": {"notes": ["The gap with spin–orbit coupling is HSE06's, less the 0.10 eV that the coupling takes from the gap in r²SCAN+U+rVV10 on this structure."]}, "run_times": {"this_property": ["HSE06 single point with band energies (12 atoms, 25 k-points, bands at 8 k-points, spin-polarised): 48 s on 16 vCPUs (AMD EPYC).", "PBEsol+U single point (12 atoms, 12 k-points, spin-polarised): 9 s on 4 vCPUs (Intel Xeon).", "HSE06 single point (12 atoms, 25 k-points, spin-polarised): 48 s on 16 vCPUs (Intel Xeon).", "Together these used 26 vCPU-minutes."]}}